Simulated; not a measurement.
{"title": "Diffusion of K through TiAl₃, by Al vacancies", "series": ["Guests in TiAl₃, on the Al site", "K in intermetallic compounds, on a host atom's site"], "method": "Plane-wave PAW DFT in our DFT code, in a neutral periodic cell of the ideal crystal, of fixed size, at 0 K, with no zero-point energy or spin–orbit coupling. The learned potential PET-MAD-S 1.6 proposed starting structures, and gives none of the values. r²SCAN relaxed them with quicker settings: a 2×2×2 k-mesh, a smearing of 0.2 eV, coarser grids, larger cores for a host's late metals, and plane waves that fade out around 390 eV. r²SCAN's energies are single points at those structures, on a 6×6×5 mesh (interpolated from a coarser one) with that cutoff at 390 eV and a search for lower electronic and magnetic states, and are extrapolated from a smearing of 0.1 eV to none. PBEsol, RPBE and optB86b-vdW gave single points on the coarse mesh, with spin only where r²SCAN has moments and with those structures stretched to each one's own lattice, and take r²SCAN's correction for the mesh.", "search": "The potential found 14 forms and tried 56 paths between them. r²SCAN then made 15 relaxations, screened the saddles that could matter by single points, and made 9 climbing-image elastic bands, from bent starts. No saddle's vibrations were calculated. The search allows one vacancy, within 5.2 Å of the guest, and at most one host atom on a wrong site, so it leaves out clusters of vacancies. This is diffusion through the perfect lattice, while in a real film grain boundaries are often much faster.", "definitions": "The migration barrier is the highest saddle of the lowest path found on which the guest can travel without end, over the defect's lowest form. The pair has to travel as a whole, so the vacancy must also get round the guest, or leave it and come back. A binding energy is positive where the two attract. The activation energies are the highest saddle over the lone guest on its site, with and without the cost of making the vacancy, and hold at low temperature while few guests are paired. But where a vacancy costs less than the binding energy, most guests on these sites are paired in equilibrium, so the one with equilibrium vacancies counts from the pair, and equals the migration barrier. Clusters aren't allowed for. A guest that prefers another sort of site has to pay that difference too. A removed host atom goes to a reservoir at either of two limits. Each is where the host meets that pure element (hexagonal close-packed Ti; face-centred cubic Al) or, if that comes first, where the other element's vacancies cost nothing. Each method has its own limits, which are named as in r²SCAN. These are outer bounds, which ignore antisites, the host's other compounds and any that the guest would form. A relaxation volume is by how much the defect would swell the crystal at a fixed shape (which the bulk modulus also assumes), and directions are on the conventional cell's three axes.", "known_errors": "Against measurements, the main method's activation energies with equilibrium vacancies, taken at a pure element's chemical potential or midway between the two and not at these records' narrower limits, were 51% off on average (2.25 eV, and at worst 101% too high, for Mo in MoSi₂) for 10 cases in TiC, ZrC, NbC, NiAl, MoSi₂, TiSi₂, CoSi₂ and TiN, and 9 were too high. That misses our mark for the values. The other functionals erred alike. The cell's size and the search's limits explain a part. The rest, which wasn't tested, is probably that real samples are off stoichiometry, and diffuse by clusters of defects or along boundaries. So diffusion in a real film may be many decades faster. The barrier wasn't checked apart from the other terms. In tests, a final mesh 1.6 times as dense moved 9 barriers by 0.01 eV on average (0.4% of their size, and 0.03 eV at most), and 21 vacancies' formation energies by 0.03 eV on average (1.4% of their size, and 0.13 eV at most). Cells of twice the size moved 14 barriers by 0.09 eV on average (3.0% of their size, and 0.39 eV at most), and 12 vacancies' formation energies by 0.07 eV on average (2.3% of their size, and 0.29 eV at most). VASP in our DFT code's place moved 7 barriers by 0.01 eV on average (0.3% of their size, and 0.02 eV at most), and 4 vacancies' formation energies by 0.01 eV on average (0.3% of their size, and 0.02 eV at most). The search can miss a lower path or form. Of 53 routes that a test searched again, twice as hard and with other potentials, 4 ended with a saddle or a resting form over 0.1 eV lower, and 2 with one that much higher, by up to 23% of the barrier. Binding energies are less sure in proportion. The denser mesh moved 7 of them by 0.03 eV on average (9% of their size, and 0.06 eV at most), and the larger cells moved 10 by 0.04 eV (10%, and 0.14 eV at most).", "host": {"name": "TiAl₃", "structure": "TiAl₃ type", "space_group": "I4/mmm (139)", "r²SCAN lattice constants, Å": [3.825, 3.825, 8.56], "r²SCAN bulk modulus, GPa": 115, "supercell": "108 sites, at least 11.48 Å from their images", "formation energy, eV per atom": {"r²SCAN": -0.44, "PBEsol": -0.4, "RPBE": -0.39, "optB86b-vdW": -0.4}, "r²SCAN mean Bader charges, e": {"Ti": 0.9, "Al": -0.3}, "r²SCAN chemical potentials, in eV from the pure elements'": {"Ti-rich": {"Ti": 0.0, "Al": -0.58}, "Al-rich": {"Ti": -1.74, "Al": 0.0}}}, "values": {"migration barrier, eV": {"r²SCAN": 1.83, "PBEsol": 1.69, "RPBE": 1.57, "optB86b-vdW": 1.6}, "vacancy's formation energy, eV": {"against pure Al": {"r²SCAN": 2.55, "PBEsol": 2.56, "RPBE": 2.28, "optB86b-vdW": 2.44}, "Ti-rich": {"r²SCAN": 1.97, "PBEsol": 2.02, "RPBE": 1.76, "optB86b-vdW": 1.9}, "Al-rich": {"r²SCAN": 2.55, "PBEsol": 2.56, "RPBE": 2.28, "optB86b-vdW": 2.44}}, "activation energy with equilibrium vacancies, eV": {"Ti-rich": {"r²SCAN": 2.86, "PBEsol": 2.8, "RPBE": 2.51, "optB86b-vdW": 2.61}, "Al-rich": {"r²SCAN": 3.44, "PBEsol": 3.34, "RPBE": 3.03, "optB86b-vdW": 3.15}}, "binding energy of the lowest pair, eV": {"r²SCAN": 0.94, "PBEsol": 0.9, "RPBE": 0.82, "optB86b-vdW": 0.89}, "activation energy at a fixed concentration of vacancies, eV": {"r²SCAN": 0.9, "PBEsol": 0.79, "RPBE": 0.75, "optB86b-vdW": 0.71}, "the path's highest hop that moves the guest": {"in which": "an atom of Al moves 2.72 Å and the guest moves 1.86 Å", "its top over the lowest pair, eV": {"r²SCAN": 1.83, "PBEsol": 1.69, "RPBE": 1.57, "optB86b-vdW": 1.6}}, "directions": "That barrier is for travel within the (0 0 1) plane or any equivalent. A vacancy that goes further than 5.2 Å from the guest wasn't tried, and might open more directions at that barrier.", "migration barrier in all three dimensions (an upper bound), eV": {"r²SCAN": 2.57, "PBEsol": 2.28, "RPBE": 2.21, "optB86b-vdW": 2.2}, "agreement": "r²SCAN, PBEsol, RPBE and optB86b-vdW put the migration barrier from 1.57 to 1.83 eV, a spread of 14% of r²SCAN's value."}, "rates": {"about": "Each is log₁₀ of a rate in s⁻¹, as ν exp(−E/kT) with that functional's energy. ν is 4.6 THz, the frequency in a sine-shaped well of the limiting hop's r²SCAN height, length and mass. That leaves out the entropy and the number of equivalent hops, which can add two or more decades, and an error of 0.1 eV is 0.75 decades at 400 °C.", "one pair's passages over the highest saddle": {"100 °C": {"r²SCAN": -12.1, "PBEsol": -10.2, "RPBE": -8.5, "optB86b-vdW": -9.0}, "400 °C": {"r²SCAN": -1.1, "PBEsol": 0.0, "RPBE": 0.9, "optB86b-vdW": 0.7}, "800 °C": {"r²SCAN": 4.0, "PBEsol": 4.7, "RPBE": 5.3, "optB86b-vdW": 5.1}}}, "the lowest form, in r²SCAN": {"form": "The guest lies off the sites, 1.35 Å from the nearest. Empty sites: Al (1.3 Å from the guest), Al (1.4 Å from the guest).", "guest's nearest atoms' distances, Å": {"Ti": [2.64, 2.65], "Al": [2.88, 2.88, 3.09, 3.09, 3.09, 3.09]}, "guest's moment, μB": 0.0, "relaxation volume, Å³": 10.7, "atoms around the guest (x y z from it, Å)": "Ti 1.00 -1.00 2.24; Ti -1.00 1.00 -2.24; Al 0.99 -0.99 -2.52; Al -0.99 0.99 2.52; Al 0.99 -2.93 0.02; Al -2.93 0.99 -0.02; Al 2.93 -0.98 0.02; Al -0.98 2.93 -0.02"}, "the highest saddle, in r²SCAN": {"on a hop in which": "an atom of Al moves 2.72 Å and the guest moves 1.86 Å", "guest's nearest atoms' distances, Å": {"Ti": [2.82, 2.82, 2.98, 3.34], "Al": [2.82, 2.82, 3.03, 3.03, 3.04, 3.18, 3.18, 3.18, 3.47]}, "guest's moment, μB": 0.0, "relaxation volume, Å³": 17.2, "atoms around the guest (x y z from it, Å)": "Ti -0.33 -2.08 -1.88; Ti -0.33 2.08 -1.88; Al 1.78 -2.16 0.37; Al 1.78 2.16 0.37; Ti 1.64 0.00 2.49; Al -2.19 0.00 -2.10; Al -2.28 -1.98 0.33; Al -2.28 1.98 0.33; Al 0.96 0.00 -3.03; Al -0.31 1.94 2.50; Al -0.31 -1.94 2.50; Ti -2.24 0.00 2.48; Al 3.45 0.00 0.33"}, "path": {"about": "Energies here are r²SCAN's with the quicker settings, over form A, which is the lowest with the final ones. These hops can be repeated without end, and each round advances the guest by 2.71 Å along [1 -1 0] on average.", "forms": {"A": {"energy, eV": 0.0, "form": "The guest lies off the sites, 1.35 Å from the nearest. Empty sites: Al (1.3 Å from the guest), Al (1.4 Å from the guest)."}, "B": {"energy, eV": 0.41, "form": "The guest lies off the sites, 0.95 Å from the nearest. Empty sites: Al (1.0 Å from the guest), Al (1.9 Å from the guest)."}, "C": {"energy, eV": 1.55, "form": "The guest is on a site of Al, 0.1 Å from its centre. Empty site: Al (4.2 Å from the guest)."}, "D": {"energy, eV": 0.83, "form": "The guest is on a site of Al, 0.02 Å from its centre. Empty site: Al (5.0 Å from the guest)."}}, "hops": [{"from": "B", "to": "C", "in which": "an atom of Al moves 2.72 Å and the guest moves 1.86 Å", "top, eV": 1.86}, {"from": "C", "to": "B", "in which": "an atom of Al moves 2.72 Å and the guest moves 1.86 Å", "top, eV": 1.86}, {"from": "B", "to": "D", "in which": "an atom of Al moves 2.7 Å", "top, eV": 1.54}, {"from": "D", "to": "B", "in which": "an atom of Al moves 2.7 Å", "top, eV": 1.54}]}, "run_times": ["r²SCAN relaxation of the perfect supercell, in our DFT code (108 atoms): 36 s on 16 vCPUs (AMD EPYC).", "r²SCAN single points at the full cutoff, on the fine mesh with a search for lower electronic states, and on the coarse mesh, in our DFT code, 2 runs (107 to 108 atoms): 503 to 811 s each on 16 vCPUs (AMD EPYC).", "single points in PBEsol, RPBE, optB86b-vdW, in our DFT code, 2 runs (107 to 108 atoms): 55 to 72 s each on 8 vCPUs (AMD EPYC).", "relaxations of a reference crystal or molecule in each functional, in our DFT code, 8 runs (1 to 4 atoms): 5 to 43 s each on 8 vCPUs (AMD EPYC, Intel Xeon).", "a search for forms and paths with the learned potential PET-MAD-S 1.6, which only proposes structures (107 atoms): 498 s on 8 vCPUs (AMD EPYC).", "a stretch of the search for the lowest path, which is many r²SCAN relaxations and elastic bands, in our DFT code (107 atoms): 148 s on one H100.", "r²SCAN single points at the full cutoff, on the fine mesh with a search for lower electronic states, and on the coarse mesh, in our DFT code, 5 runs (107 to 108 atoms): 29 to 65 s each on one H100.", "single points in PBEsol, RPBE, optB86b-vdW, in our DFT code, 2 runs (107 to 108 atoms): 19 s each on one H100.", "a search for single sites' forms with the learned potential PET-MAD-S 1.6, which only proposes structures, 2 runs (107 to 108 atoms): 140 to 367 s each on 4 vCPUs (AMD EPYC, Intel Xeon).", "r²SCAN relaxations of one site, in our DFT code, 2 runs (107 to 108 atoms): 92 to 139 s each on 8 vCPUs (AMD EPYC, AMD EPYC 9755)."]}